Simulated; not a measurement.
{"formula": "DyNbO4", "space_group": "C2/c", "property": "phonon spectrum", "method": {"name": "harmonic phonons by finite displacements in r²SCAN", "program": "Our DFT code for the forces and phonopy 4.13 for the interpolation, with our own scripts for the force constants and sums", "known_error": "In our tests of r²SCAN on insulators without moments, the highest optical frequency at Γ, without any longitudinal shift, was typically 1.3% from the measured one (91 crystals) and the entropy at 298 K 1.2% (62), with nine in ten within about 6 and 4%, but one soft polar mode was 30% too low."}, "notes": ["The force constants are from frozen waves at 6 distinct wavevectors, on a superlattice that is at least 10 Å across.", "The LO–TO splitting is from Born charges and ε∞ found by perturbation theory in our DFT code with r²SCAN.", "The optical frequencies at Γ are without the shift of the longitudinal modes.", "The sums over the modes are given whether or not the crystal survives to each temperature, and leave out anharmonicity and thermal expansion.", "The sums also lack the part of the 4f electrons that are held in the core.", "An instability between the calculated wavevectors could be missed, as could a weak one to a uniform strain.", "The Debye temperature is that of a Debye spectrum with the same mean frequency, and can lie far from the usual one, which rests on the sound waves.", "The dispersion's lines are in the reciprocal axes of the conventional cell, and run from Γ up to the wave that doubles the primitive cell. A point with * is interpolated, which is least sure for the lowest branches, and can make a real mode imaginary. At ζ = 0 the longitudinal modes have their shift for that direction.", "Wavevectors q are in the reciprocal axes of the conventional cell. After ≡ comes the shortest equivalent one.", "Our tests of these vibrations against measurement had no crystal with a partly filled 4f shell in the core.", "The remaining notes are on the crystal's structure and ground state.", "Dy is calculated as trivalent, with its 4f electrons held in the core, so their moment and levels are left out. Its PAW file is pslibrary's, regenerated with an added f projector that was set by agreement with VASP.", "The gap in r²SCAN is usually too narrow, but the 4f levels that are left out, above all Pr's and Tb's, can really lie inside a wide gap, and make the real one narrower still."], "structure": {"cell": {"a": 7.08, "b": 10.964, "c": 5.09, "beta": 131.88}, "sites": [["Dy", "4e", 0, 0.1283, 0.25], ["Nb", "4e", 0, 0.6084, 0.25], ["O", "8f", 0.1606, 0.2893, 0.6616], ["O", "8f", 0.2475, 0.4676, 0.2017]], "relaxed_in": "r²SCAN", "starting_structure": "a calculated one from the Materials Project"}, "values": {"has_imaginary_modes": false, "highest_frequency_cm-1": 844, "optical_frequencies_at_gamma_cm-1": [119, 121, 128, 147, 154, 171, 180, 186, 191, 201, 220, 239, 241, 284, 328, 331, 340, 342, 379, 381, 424, 439, 449, 466, 541, 586, 633, 660, 664, 687, 705, 791, 813], "highest_longitudinal_frequency_at_gamma_cm-1": 844, "frequencies_at_zone_boundary_cm-1": {"q = (1/2, 1/2, 0)": [67, 103, 106, 117, 124, 149, 157, 164, 172, 173, 176, 210, 213, 214, 234, 265, 284, 310, 324, 357, 375, 376, 409, 430, 441, 444, 478, 489, 614, 641, 643, 665, 728, 786, 810, 812], "q = (1, 0, 0) ≡ (0, 1, 0)": [68, 71, 89, 95, 119, 130, 137, 141, 151, 153, 172, 190, 195, 222, 260, 265, 285, 305, 318, 331, 409, 417, 424, 425, 425, 440, 479, 513, 590, 657, 677, 702, 714, 734, 813, 825], "q = (1/2, 1/2, 1/2)": [73, 94, 109, 116, 133, 136, 154, 160, 179, 182, 201, 204, 221, 236, 241, 265, 311, 325, 330, 336, 371, 379, 398, 438, 442, 454, 471, 485, 612, 621, 660, 663, 701, 790, 805, 842], "q = (0, 0, 1/2)": [95, 95, 110, 110, 120, 120, 148, 148, 203, 203, 218, 218, 232, 232, 269, 269, 328, 328, 335, 335, 370, 370, 396, 396, 445, 445, 474, 474, 616, 616, 669, 669, 743, 743, 807, 807], "q = (1, 0, 1/2)": [97, 97, 103, 103, 123, 123, 156, 156, 199, 199, 218, 218, 223, 223, 239, 239, 337, 337, 345, 345, 369, 369, 411, 411, 447, 447, 477, 477, 623, 623, 654, 654, 740, 740, 815, 815]}, "dispersion_cm-1": {"(ζ, 0, 0)": {"ζ = 0": [0, 0, 0, 119, 121, 128, 149, 154, 180, 185, 189, 191, 220, 239, 239, 241, 284, 328, 331, 340, 372, 379, 393, 424, 439, 449, 466, 541, 626, 633, 664, 687, 705, 791, 800, 813], "ζ = 1/2*": [65, 81, 113, 124, 131, 148, 154, 160, 168, 174, 180, 205, 212, 232, 232, 260, 265, 315, 326, 361, 365, 408, 415, 416, 430, 447, 475, 488, 622, 628, 653, 661, 739, 777, 806, 817], "ζ = 1": [68, 71, 89, 95, 119, 130, 137, 141, 151, 153, 172, 190, 195, 222, 260, 265, 285, 305, 318, 331, 409, 417, 424, 425, 425, 440, 479, 513, 590, 657, 677, 702, 714, 734, 813, 825]}, "(0, ζ, 0)": {"ζ = 0": [0, 0, 0, 119, 121, 128, 147, 156, 171, 180, 186, 191, 201, 220, 241, 282, 305, 328, 331, 340, 342, 379, 381, 424, 439, 466, 494, 548, 586, 660, 664, 687, 705, 746, 813, 826], "ζ = 1/2*": [40, 44, 80, 107, 116, 122, 141, 146, 163, 174, 176, 190, 198, 226, 244, 281, 301, 310, 317, 334, 366, 401, 403, 425, 438, 457, 487, 531, 588, 657, 673, 699, 704, 742, 812, 826], "ζ = 1": [68, 71, 89, 95, 119, 130, 137, 141, 151, 153, 172, 190, 195, 222, 260, 265, 285, 305, 318, 331, 409, 417, 424, 425, 425, 440, 479, 513, 590, 657, 677, 702, 714, 734, 813, 825]}, "(0, 0, ζ)": {"ζ = 0": [0, 0, 0, 119, 121, 128, 154, 160, 180, 182, 191, 198, 220, 235, 239, 241, 284, 328, 331, 340, 344, 379, 408, 424, 439, 449, 466, 541, 633, 657, 664, 687, 705, 791, 799, 813], "ζ = 1/4*": [59, 66, 112, 115, 132, 133, 152, 165, 179, 181, 199, 219, 222, 235, 239, 272, 284, 319, 335, 337, 358, 373, 410, 425, 432, 455, 457, 502, 623, 658, 664, 666, 708, 786, 806, 809], "ζ = 1/2": [95, 95, 110, 110, 120, 120, 148, 148, 203, 203, 218, 218, 232, 232, 269, 269, 328, 328, 335, 335, 370, 370, 396, 396, 445, 445, 474, 474, 616, 616, 669, 669, 743, 743, 807, 807]}}, "density_of_states": {"bin_width_cm-1": 50, "percent_of_modes": [1, 5, 13, 12, 11, 5, 9, 6, 9, 7, 1, 1, 5, 6, 2, 3, 6]}, "mean_frequency_cm-1": 363, "mean_frequency_by_element_cm-1": {"Dy": 137, "Nb": 266, "O": 444}, "debye_temperature_of_the_mean_frequency_K": 697, "widest_gap_cm-1": 38, "branch_groups": [{"branches": 28, "range_cm-1": [0, 548], "kinetic_energy_percent": {"O": 61, "Dy": 21, "Nb": 18}}, {"branches": 8, "range_cm-1": [586, 844], "kinetic_energy_percent": {"O": 88, "Nb": 12}}], "zero_point_energy_meV_per_atom": 67.6, "vibrational_free_energy_meV_per_atom": {"50 K": 67, "100 K": 66, "200 K": 57, "298 K": 40, "600 K": -47, "1000 K": -218}, "vibrational_entropy_J_per_K_mol_atoms": {"50 K": 1.2, "100 K": 4.9, "200 K": 13.0, "298 K": 19.8, "600 K": 34.6, "1000 K": 46.7}, "isochoric_heat_capacity_J_per_K_mol_atoms": {"50 K": 3.0, "100 K": 8.1, "200 K": 15.1, "298 K": 18.9, "600 K": 23.0, "1000 K": 24.2}, "isochoric_specific_heat_at_298_K_J_per_g_K": 0.355, "mean_on_site_force_constant_N_per_m": {"Dy": 219, "Nb": 600, "O": 224}, "rms_displacement_along_one_axis_at_298_K_Å": {"Dy": 0.064, "Nb": 0.062, "O": 0.082}, "rms_displacement_along_one_axis_at_0_K_Å": {"Dy": 0.03, "Nb": 0.032, "O": 0.056}, "rms_displacement_by_axis_at_298_K_Å": {"Dy": {"a": 0.065, "b": 0.064, "c": 0.067}, "Nb": {"a": 0.062, "b": 0.068, "c": 0.058}, "O": {"a": 0.083, "b": 0.08, "c": 0.083}}}, "ground_state": {"method": "r²SCAN", "program": "our DFT code", "energy_above_hull_meV_per_atom": 0, "magnetic_order_without_4f_moments": "none"}, "notes_on_the_results": {"notes": ["The zone's boundary is listed only where a wave doubles the cell. The softest mode there has 58% of its kinetic energy on Dy, 22% on Nb and 20% on O. O moves furthest."]}, "run_times": {"this_property": ["Our DFT code, r²SCAN single point, 21 runs (12 atoms, 96 k-points): 15 to 24 s each on 4 vCPUs (AMD EPYC), summing to 7.3 min.", "Our DFT code, r²SCAN single point, 64 runs (24 atoms, 48 k-points): 9 to 16 s each on 16 vCPUs (AMD EPYC), summing to 13 min.", "Our DFT code, r²SCAN DFPT permittivity and Born charges with their ground state (12 atoms, 75 k-points): 48 s on 16 vCPUs (AMD EPYC).", "phonopy, phonon spectrum and thermal properties from given force constants (12 atoms): 7 s on 4 vCPUs (AMD EPYC).", "phonopy, phonon density of states from given force constants (12 atoms): 4 s on 4 vCPUs (AMD EPYC).", "phonopy, phonon dispersion from given force constants (12 atoms): 2 s on 4 vCPUs (AMD EPYC).", "Together these used 4.3 vCPU-hours."]}}